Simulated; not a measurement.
{"material": "amorphous SiO₂/largely crystalline HfO₂ with an oxide layer of 50% Ga and 50% Ti", "family": "dipole layers between amorphous silica and largely crystalline hafnia", "design": {"dopant": "Ga", "codopant": "Ti", "share": 50}, "added_cations_1e14_per_cm2": {"Ga": 3.63, "Ti": 3.63}, "method": "Learned potentials made this structure. NEP89 quenched the two films, and PET-MAD relaxed them, and then, with every mass set to 25 u, melted the middle of the stack at 5000 K, held it at 3200 K for 4.5 ps, cooled it to 1400 K in 9 ps and then to 100 K, and relaxed it. r²SCAN at 500 eV (PAW, Γ point, dipole correction) then relaxed it for up to 12 steps, towards 0.12 eV/Å. Atoms tagged 0 stayed where the potentials put them, and those tagged 2 moved as one body. The undoped stacks' and crystalline oxides' values were calculated beforehand in the DFT code, with the same PAW files. A threshold shift is the vacuum step of a blank, which is the same stack with a layer of HfO₂, less this stack's.", "check_against_measurements": "This method missed its check: for six elements, differences between mean shifts were 0.32 V off, where 0.25 was allowed and predicting no change gives 0.44. That supports a large change's direction, and not its size. The other quantities are unchecked. No measured shift was compared for Ga. Measured with Ti alone, in other stacks: about +0.25 V for 1 nm of its oxide (Maeng et al., Applied Physics Letters 96, 082905, 2010).", "limits": "There is no silicon channel, gate metal or fixed charge, and the layer was put at the interface by hand. The potentials have no explicit long-range electrostatics. PET-MAD's energies favour large dipoles more than r²SCAN's do, so it probably exaggerates differences between layers. The slab's free faces can set its gap. The melt's height is fixed by an assumed volume for each oxide, which the added thickness mostly repeats.", "note": "This is one small glass. Its step scatters from glass to glass by 0.6 to 1.2 V, depending on the layer, so only the mean of many is a prediction. A state's shares are as the DFT code divides it among the atoms, and another division would give other shares.", "zero_of_the_shifts": "The blank only adds HfO₂ to HfO₂, which should shift nothing, yet its vacuum step lies 0.26 ± 0.05 V from that of the stack with no layer, for an unknown cause. So the zero of these shifts is unsure by about that much, and those from the blank were mostly more negative than the measured ones.", "threshold_shift_of_all_cells_V": {"mean": 0.102, "standard_error": 0.063, "cells": 127, "mean_from_the_stack_with_no_layer": 0.364}, "r2SCAN": {"vacuum_step_hafnia_less_silica_eV": -1.979, "slab_gap_eV": 3.173, "highest_filled_state_shares": {"Si": 0.03, "O": 0.95, "Hf": 0.0, "Ti": 0.0, "Ga": 0.01}, "lowest_empty_state_shares": {"Si": 0.0, "O": 0.21, "Hf": 0.02, "Ti": 0.76, "Ga": 0.01}, "threshold_shift_V": 0.113, "largest_force_left_eV_per_angstrom": 0.058, "dopants": {"Ga": {"effective_coordination_number": 3.73, "oxygen_bond_angstrom": 1.827, "share_of_its_oxygens_on_Si": 0.33, "share_of_its_oxygens_on_Hf": 0.67}, "Ti": {"effective_coordination_number": 4.48, "oxygen_bond_angstrom": 1.89, "share_of_its_oxygens_on_Si": 0.39, "share_of_its_oxygens_on_Hf": 0.67}}, "Si_O_Si_bridges": 40, "oxygens_on_one_Si": 16, "O_O_bonds": 0}, "structure_from_the_learned_potentials": {"cell_angstrom": [10.5, 10.5, 29.0], "elements": "Si O O O O Si O Si O O O O O O O O Si O O O O Si Si O Si Si Si Si O O O O O O O O O Si O O O Si Si O O O Si O Si Si Si Si O O Si O O O O O O O Si Si O O Si Si O Si O O O O O O O Hf O O O O O O Hf Hf Hf Hf Hf Hf Hf O O Hf Hf Hf Hf Hf Hf Hf Hf Hf Hf O O O O O Hf O O O Hf O O Hf O O O O O O O O O O O O O Hf O O Hf O O O O O Hf O O O O O O Ti O Ga Ti Ti O O O O Ga O O O Ti O O Ga O Ga O O", "tags": "0000011001100101111111111000100010000001101111100111010010010100111111102211121211121211122221211111122122122111212211122212221222112222111221121111111111111111111111", "positions_angstrom": [[9.438, 1.567, 7.439], [3.667, 6.087, 7.598], [10.252, 8.343, 5.818], [7.912, 2.169, 7.591], [0.241, 3.894, 8.72], [0.095, 6.835, 11.811], [0.946, 7.427, 13.018], [0.986, 3.529, 7.346], [6.335, 0.138, 7.353], [6.883, 5.292, 11.423], [5.348, 10.043, 10.79], [3.45, 8.221, 9.121], [4.907, 9.695, 5.461], [1.704, 10.259, 9.645], [9.073, 8.654, 8.317], [2.819, 2.962, 12.728], [6.005, 3.333, 15.104], [7.494, 0.981, 11.005], [0.751, 5.655, 10.836], [2.966, 9.642, 15.19], [3.179, 9.3, 12.585], [6.356, 6.666, 10.753], [8.545, 0.187, 11.936], [9.202, 6.159, 12.361], [10.188, 4.962, 9.785], [6.342, 1.71, 7.708], [2.511, 9.424, 8.531], [1.383, 8.343, 6.022], [0.828, 4.319, 17.783], [2.467, 2.821, 7.469], [5.47, 8.047, 7.402], [5.261, 2.635, 6.892], [8.142, 3.892, 13.224], [9.355, 0.16, 6.658], [1.267, 4.969, 6.672], [10.402, 2.577, 6.583], [9.43, 6.233, 9.058], [3.481, 10.419, 5.873], [10.253, 1.352, 8.833], [9.903, 0.044, 11.08], [5.332, 6.409, 9.542], [2.72, 5.62, 6.352], [4.301, 2.356, 12.928], [9.117, 4.13, 10.697], [5.812, 1.762, 9.218], [5.516, 7.276, 12.04], [1.415, 2.148, 12.616], [7.583, 8.795, 6.073], [6.082, 9.27, 6.538], [5.92, 1.043, 10.649], [2.896, 10.38, 13.735], [9.035, 7.688, 9.596], [2.229, 6.995, 5.588], [1.164, 1.92, 11.028], [9.071, 9.065, 6.729], [2.196, 9.582, 5.303], [0.206, 2.917, 13.336], [1.453, 8.596, 7.628], [3.56, 4.339, 5.685], [7.519, 7.63, 10.193], [3.37, 10.364, 7.513], [10.117, 8.001, 10.758], [4.518, 7.212, 8.41], [3.714, 2.834, 6.372], [7.985, 9.261, 12.458], [7.443, 6.857, 14.499], [10.49, 2.181, 16.552], [8.364, 4.836, 11.949], [1.565, 0.719, 13.401], [0.498, 0.748, 10.129], [5.07, 2.065, 11.565], [3.457, 1.497, 5.442], [0.271, 9.916, 21.671], [3.775, 2.142, 21.879], [8.947, 1.07, 20.313], [0.382, 9.233, 18.009], [3.51, 6.485, 14.212], [7.274, 0.67, 23.259], [3.491, 0.877, 17.95], [7.27, 9.916, 21.672], [3.66, 3.478, 18.16], [1.908, 3.558, 20.063], [2.242, 6.074, 19.389], [5.522, 7.077, 23.69], [5.134, 2.055, 18.03], [3.773, 0.668, 23.258], [7.755, 0.634, 16.369], [7.343, 0.133, 19.762], [4.688, 9.178, 15.987], [2.022, 8.507, 22.155], [9.023, 3.26, 22.175], [9.021, 4.634, 23.644], [2.023, 1.82, 23.695], [9.086, 8.191, 18.006], [5.522, 8.507, 22.155], [0.005, 0.066, 19.614], [2.012, 2.295, 18.297], [5.397, 6.489, 14.11], [1.763, 7.69, 18.249], [3.789, 4.784, 19.633], [3.669, 10.108, 19.57], [7.272, 5.926, 23.269], [3.772, 5.927, 23.269], [5.529, 8.853, 20.003], [9.022, 7.076, 23.69], [5.521, 9.881, 23.622], [8.745, 1.099, 13.248], [2.02, 4.634, 23.644], [5.523, 3.259, 22.176], [3.844, 8.599, 17.902], [8.965, 8.856, 19.984], [1.881, 0.818, 19.791], [0.272, 5.926, 23.268], [5.635, 3.484, 19.86], [3.77, 4.667, 21.69], [0.273, 0.67, 23.258], [7.14, 7.581, 17.88], [7.309, 2.349, 15.17], [8.066, 9.353, 15.635], [0.271, 4.668, 21.688], [5.522, 4.635, 23.643], [7.273, 4.668, 21.689], [2.159, 8.73, 20.005], [0.272, 2.145, 21.879], [9.025, 9.879, 23.623], [2.021, 7.076, 23.688], [10.457, 1.713, 18.159], [3.772, 7.39, 21.873], [0.271, 7.39, 21.871], [9.022, 8.506, 22.155], [5.067, 6.032, 19.036], [5.778, 0.142, 16.769], [2.024, 3.259, 22.175], [9.023, 1.819, 23.697], [7.272, 7.39, 21.872], [7.274, 2.144, 21.881], [9.612, 1.146, 15.686], [5.403, 0.804, 19.702], [0.388, 4.98, 19.61], [5.525, 1.819, 23.697], [2.023, 9.881, 23.623], [10.382, 6.782, 18.808], [8.34, 10.179, 18.051], [3.768, 9.915, 21.67], [9.098, 3.927, 19.878], [0.077, 5.285, 16.319], [9.693, 3.541, 16.013], [5.45, 7.675, 18.628], [7.412, 3.782, 19.137], [9.101, 2.619, 14.124], [7.331, 4.851, 17.757], [5.425, 7.252, 16.094], [7.258, 2.079, 18.231], [1.572, 2.189, 16.328], [7.602, 8.621, 14.07], [4.169, 0.958, 13.77], [5.056, 2.718, 16.196], [5.584, 8.796, 14.062], [7.224, 6.27, 16.425], [1.453, 6.968, 16.382], [0.73, 5.177, 14.739], [4.908, 9.05, 12.211], [5.214, 3.455, 13.688], [1.753, 6.696, 14.47], [6.237, 4.937, 15.336], [9.082, 6.552, 16.541]]}, "structure_after_r2SCAN": {"cell_angstrom": [10.5, 10.5, 29.0], "elements": "Si O O O O Si O Si O O O O O O O O Si O O O O Si Si O Si Si Si Si O O O O O O O O O Si O O O Si Si O O O Si O Si Si Si Si O O Si O O O O O O O Si Si O O Si Si O Si O O O O O O O Hf O O O O O O Hf Hf Hf Hf Hf Hf Hf O O Hf Hf Hf Hf Hf Hf Hf Hf Hf Hf O O O O O Hf O O O Hf O O Hf O O O O O O O O O O O O O Hf O O Hf O O O O O Hf O O O O O O Ti O Ga Ti Ti O O O O Ga O O O Ti O O Ga O Ga O O", "tags": "0000011001100101111111111000100010000001101111100111010010010100111111102211121211121211122221211111122122122111212211122212221222112222111221121111111111111111111111", "positions_angstrom": [[9.438, 1.567, 7.439], [3.667, 6.087, 7.598], [10.252, 8.343, 5.818], [7.912, 2.169, 7.591], [0.241, 3.894, 8.72], [0.194, 6.894, 11.768], [1.092, 7.494, 12.936], [0.986, 3.529, 7.346], [6.335, 0.138, 7.353], [6.926, 5.425, 11.491], [5.474, 10.142, 10.78], [3.45, 8.221, 9.121], [4.907, 9.695, 5.461], [1.736, 10.291, 9.645], [9.073, 8.654, 8.317], [2.895, 3.105, 12.629], [6.083, 3.571, 15.075], [7.593, 1.142, 10.985], [0.799, 5.682, 10.8], [3.016, 9.809, 15.17], [3.239, 9.541, 12.553], [6.378, 6.763, 10.768], [8.624, 0.339, 11.931], [9.298, 6.258, 12.363], [10.213, 4.981, 9.779], [6.342, 1.71, 7.708], [2.511, 9.424, 8.531], [1.383, 8.343, 6.022], [0.864, 4.599, 17.811], [2.467, 2.821, 7.469], [5.47, 8.047, 7.402], [5.261, 2.635, 6.892], [8.197, 4.047, 13.262], [9.355, 0.16, 6.658], [1.267, 4.969, 6.672], [10.402, 2.577, 6.583], [9.43, 6.233, 9.058], [3.481, 10.419, 5.873], [10.253, 1.352, 8.833], [9.986, 0.112, 11.115], [5.363, 6.459, 9.56], [2.72, 5.62, 6.352], [4.372, 2.525, 12.924], [9.137, 4.195, 10.727], [5.829, 1.824, 9.218], [5.539, 7.421, 12.035], [1.476, 2.31, 12.556], [7.583, 8.795, 6.073], [6.082, 9.27, 6.538], [6.012, 1.151, 10.653], [2.949, 10.582, 13.735], [9.07, 7.702, 9.594], [2.229, 6.995, 5.588], [1.206, 2.01, 10.984], [9.071, 9.065, 6.729], [2.196, 9.582, 5.303], [0.285, 3.13, 13.266], [1.453, 8.596, 7.628], [3.56, 4.339, 5.685], [7.569, 7.695, 10.226], [3.37, 10.364, 7.513], [10.191, 8.042, 10.71], [4.518, 7.212, 8.41], [3.714, 2.834, 6.372], [8.025, 9.43, 12.441], [7.521, 7.1, 14.518], [10.542, 2.453, 16.564], [8.42, 4.959, 11.965], [1.615, 0.92, 13.408], [0.549, 0.8, 10.12], [5.188, 2.151, 11.612], [3.457, 1.497, 5.442], [0.344, 10.291, 21.694], [3.848, 2.518, 21.902], [9.001, 1.388, 20.317], [0.454, 9.525, 18.027], [3.608, 6.728, 14.284], [7.347, 1.045, 23.283], [3.55, 1.187, 17.96], [7.342, 10.291, 21.696], [3.721, 3.78, 18.185], [1.978, 3.886, 20.085], [2.31, 6.372, 19.379], [5.594, 7.452, 23.714], [5.184, 2.364, 18.025], [3.846, 1.044, 23.282], [7.802, 0.884, 16.367], [7.4, 0.444, 19.759], [4.763, 9.424, 15.958], [2.095, 8.882, 22.179], [9.096, 3.636, 22.198], [9.093, 5.01, 23.668], [2.096, 2.195, 23.718], [9.166, 8.48, 18.026], [5.595, 8.882, 22.178], [0.054, 0.378, 19.621], [2.067, 2.605, 18.314], [5.482, 6.698, 14.1], [1.847, 7.996, 18.263], [3.87, 5.097, 19.645], [3.736, 10.435, 19.578], [7.344, 6.302, 23.293], [3.844, 6.302, 23.292], [5.609, 9.179, 20.01], [9.094, 7.451, 23.714], [5.594, 10.256, 23.646], [8.839, 1.254, 13.245], [2.093, 5.01, 23.667], [5.596, 3.634, 22.199], [3.923, 8.901, 17.895], [9.036, 9.184, 20.007], [1.936, 1.135, 19.802], [0.344, 6.301, 23.292], [5.722, 3.83, 19.88], [3.843, 5.042, 21.713], [0.346, 1.045, 23.282], [7.23, 7.856, 17.909], [7.36, 2.557, 15.152], [8.11, 9.617, 15.627], [0.344, 5.043, 21.712], [5.595, 5.01, 23.667], [7.345, 5.044, 21.712], [2.242, 9.046, 20.019], [0.345, 2.52, 21.903], [9.098, 10.254, 23.647], [2.094, 7.451, 23.712], [10.498, 2.003, 18.167], [3.845, 7.766, 21.897], [0.344, 7.765, 21.895], [9.095, 8.881, 22.179], [5.095, 6.368, 19.014], [5.827, 0.398, 16.754], [2.097, 3.634, 22.198], [9.096, 2.194, 23.72], [7.345, 7.765, 21.896], [7.347, 2.52, 21.904], [9.68, 1.404, 15.693], [5.458, 1.133, 19.715], [0.458, 5.301, 19.632], [5.598, 2.194, 23.721], [2.096, 10.257, 23.647], [10.452, 7.091, 18.842], [8.406, 10.459, 18.056], [3.84, 10.29, 21.694], [9.162, 4.252, 19.915], [0.145, 5.546, 16.329], [9.749, 3.802, 16.004], [5.538, 8.001, 18.626], [7.494, 4.045, 19.138], [9.207, 2.787, 14.1], [7.39, 5.116, 17.764], [5.54, 7.511, 16.11], [7.313, 2.348, 18.24], [1.623, 2.478, 16.348], [7.664, 8.857, 14.07], [4.21, 1.168, 13.83], [5.129, 3.025, 16.203], [5.648, 9.012, 14.041], [7.296, 6.542, 16.421], [1.513, 7.224, 16.402], [0.847, 5.383, 14.774], [4.954, 9.205, 12.197], [5.26, 3.655, 13.674], [1.842, 6.918, 14.489], [6.338, 5.172, 15.305], [9.155, 6.832, 16.563]]}, "run_times": ["melt and quench of 2 cells with the learned potential PET-MAD, 64 runs (166 atoms): 3,446 to 5,649 s each on 4 vCPUs (AMD EPYC).", "r²SCAN relaxation, 128 runs (166 atoms): 92 to 744 s each on 16 vCPUs (AMD EPYC, Intel Xeon).", "HSE06 single point, 4 runs (166 atoms): 446 to 1,304 s each on 16 vCPUs (AMD EPYC, Intel Xeon)."]}